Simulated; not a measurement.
{"formula": "HgCdTe2", "space_group": "P-4m2", "property": "point defect", "of": {"defect": "Hg vacancy"}, "method": {"name": "HSE06 supercell at one k-point, with the atoms held where r²SCAN+rVV10 left them after a search in PBEsol, and corrected for its size", "program": "VASP 6.6.1, with our DFT code for the band gap and the permittivities, and pydefect 0.10.1 for the correction", "known_error": "This sort of defect wasn't checked systematically, but donors' levels deeper than 0.1 eV were 0.3 eV from measured ones on average, and anion vacancies' 0.5 eV."}, "notes": ["The remaining notes are on the crystal's structure and ground state.", "The ground state's two gaps alone don't show whether spin–orbit coupling has inverted the bands.", "With spin–orbit coupling a gap in r²SCAN+rVV10 is usually too narrow, unless the bands are inverted, so it needn't be nearer the real one than the gap without."], "caution": "Some of these results are doubtful; see the notes after them.", "values": {"host_band_gap_eV": 0.72, "stable_charges": [2, 0, -2], "further_charges_may_be_stable": true, "transition_levels": [{"charges": "+2/0", "above_valence_band_eV": 0.0, "below_conduction_band_eV": 0.72}, {"charges": "0/-2", "above_valence_band_eV": 0.4, "below_conduction_band_eV": 0.32}]}, "structure": {"cell": {"a": 4.615, "c": 6.511}, "sites": [["Hg", "1a", 0, 0, 0], ["Cd", "1c", 0.5, 0.5, 0.5], ["Te", "2g", 0, 0.5, 0.2511]], "relaxed_in": "r²SCAN+rVV10", "starting_structure": "an ordered model of a disordered alloy, made by putting other elements into a structure from the Materials Project or the Crystallography Open Database and relaxing it with the learned potential PET-OMat"}, "ground_state": {"method": "r²SCAN+rVV10", "program": "our DFT code", "energy_above_hull_meV_per_atom": 5, "magnetic_order": "none"}, "notes_on_the_results": {"notes": ["Charges from +4 to −2 were calculated, in a supercell of 48 atoms whose images lie 12.2 Å apart. There, at one mean-value k-point, away from Γ, VASP relaxed 25 defect structures with PBEsol, and then, with r²SCAN+rVV10, the best at each charge that the defect held. A relaxation stops, often at its first step in the second functional, once it is predicted to gain under 4 meV more in the first or 8 meV in the second, and that gain is counted. One that runs out of steps may have up to 50 meV left. The size correction (after Kumagai and Oba) uses a static permittivity of 15.3 to 17.5 by axis. Across a direct gap of only 0.34 eV that permittivity may be too large, and so the correction too small.", "VASP then ran HSE06 on three of the defect's structures and on the perfect cell, with the atoms held. Those are the states that were stable in r²SCAN or might become so. The valence-band top is the perfect cell's highest level, moved by r²SCAN's step from its k-point to the true top, and the gap of 0.7 eV is HSE06's by our DFT code. These values leave out spin–orbit coupling, which narrows the ground state's gap by 0.24 eV.", "A hybrid can put a charge's structures and spins in another order than r²SCAN+rVV10 does, and tends to favour bonds between anions. So any other one that r²SCAN+rVV10 had relaxed was to be repeated too, if by r²SCAN+rVV10's differences of energy it would come within 0.2 eV of being stable in HSE06, within 0.5 eV at a charge that HSE06 hadn't yet run, or within 0.8 eV where it has more such bonds than r²SCAN+rVV10's choice. That added three runs, at a charge of +4, +3 and +2. For the charge of +2, a state with one more such bond lies 0.05 eV below the first one that HSE06 ran, and takes its place. r²SCAN+rVV10 had put it 0.14 eV above its own choice.", "As the Fermi level rises through the gap, the defect's charge goes from +2 to 0, then −2. (+2/0) lies 0.00 eV above the valence-band top and 0.72 eV below the conduction-band bottom. It takes more than one electron at once, and there the charge +1 lies at most 0.00 eV higher (which is what a free hole adds to the charge of 0), so the size of any negative U isn't known. (0/−2) lies 0.40 eV above the valence-band top and 0.32 eV below the conduction-band bottom. It takes more than one electron at once (negative U), and there the charge −1 lies 0.33 eV higher by a hydrogen-like estimate.", "Counting from the valence-band top, the study from r²SCAN+rVV10's energies, in the same gap, has (0/−2) at 0.25 eV.", "At a charge of −2, its 4 nearest Te (at first 2.83 Å away) move about 0.3 Å inwards. At a charge of 0, its 4 nearest Te (at first 2.83 Å away) move by 0.3 to 0.7 Å inwards, and two Te have formed a bond of 2.85 Å. At a charge of +2, one Te atom nearby moves 3.5 Å, into the empty site, and then has 3 Te at 2.91 to 2.97 Å.", "At a charge of 0 at least one starting structure didn't settle, or rearranged the whole cell, and is left out. At a charge of 0 or above, the vacancy's holes can bond the anions around it in many ways. So further starting structures brought those anions together, or moved one towards the empty site. The most promising new structures, if any, were also relaxed in r²SCAN+rVV10, and count where it finds them clearly lower. A still lower one isn't ruled out. That near the valence-band top, and at so high a charge, (+2/0) may not lie in the gap at all, given the error of the correction for the cell's size.", "At a charge of +2 it has in effect become Te on Hg's site beside a vacancy of Te. No barrier to that change was calculated, so a plain vacancy may persist, with other levels. Only the nearest neighbours are listed, so longer bonds may be left out.", "Another form of this crystal is 1 meV per atom lower, so this one may be unstable to a distortion that this supercell can't hold.", "The remaining notes are on the crystal's structure and ground state.", "In r²SCAN+rVV10, a gap as narrow as this crystal's is often half the real one, or less."]}, "run_times": {"this_property": ["Our DFT code, r²SCAN single point, 2 runs (4 atoms): 6 s (64 k-points) and 9 s (256 k-points) on 4 vCPUs (AMD EPYC).", "Our DFT code, r²SCAN single point with band energies, 4 runs (4 atoms): from 7 s (150 k-points, bands at 3 k-points) to 12 s (150 k-points, bands at 90 k-points) on 4 vCPUs (AMD EPYC), summing to 34 s.", "Our DFT code, HSE06 single point (4 atoms, 108 k-points): 16 s on 16 vCPUs (AMD EPYC).", "Our DFT code, r²SCAN DFPT Γ-point phonons, permittivity and Born charges with their ground state (4 atoms, 256 k-points, 1,372-point k-mesh for the density and further k-points of its own for the field's response): 25 s on 16 vCPUs (AMD EPYC).", "pydefect, finite-size charge corrections, 29 runs: 1 to 4 s each on 4 vCPUs, summing to 65 s.", "Its runs, timed or not, include those on the perfect crystal, and the semilocal search for the defect's structures."]}}